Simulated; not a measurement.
{"formula": "Ba3WO6", "space_group": "P1", "property": "relaxed structure and formation energy", "method": {"name": "r²SCAN", "program": "dft", "known_error": "On oxides and halides in our tests, it missed measured formation enthalpies by 0.07 eV per atom and volumes by 1% on average. Its competing phases and elements may have used any of our builds. Put on one zero, their energies agreed within 0.13 meV per atom in nine of ten, but about one magnetic run in fifty ended in another state."}, "notes": ["The values with spin–orbit coupling rest on a further run, with no atom moved. All the others leave it out.", "The hull is built from a list of measured and predicted phases of these elements, in the same method. Most of those were relaxed by a learned potential and then loosely by DFT, which in a few left the potential's cell as it was.", "In our tests the cohesive energies of 22 transition metals missed by 0.4 eV per atom on average, and a compound carries its elements' errors in proportion.", "A label such as Ba1 counts that element's sites, in the structure's order.", "The formation energy is relative to bcc Ba, bcc W and O₂ molecules.", "In a wide-gap oxide of Ti, V, Nb, Ta, Mo or W, the gap in r²SCAN is typically 0 to 15% below the measured edge of absorption, by our tests."], "caution": "Some of these results are doubtful; see the notes after them.", "values": {"formation_energy_eV_per_atom": -2.942, "energy_above_hull_meV_per_atom": 0, "cohesive_energy_eV_per_atom": 6.05, "band_gap_eV": 3.36, "gap_is_direct": false, "least_direct_gap_eV": 3.37, "density_g_per_cm3": 7.06, "volume_Å3_per_atom": 16.26, "magnetic_order": "none", "formation_energy_with_spin_orbit_eV_per_atom": -2.936, "band_gap_with_spin_orbit_eV": 3.32, "least_direct_gap_with_spin_orbit_eV": 3.33, "dimensions_of_bonding": 3, "is_polar": true, "nearest_neighbours_Å": {"W–O": 1.85, "Ba–O": 2.5}, "neighbours": {"Ba1, Ba2, Ba6 and Ba14": "8 O at 2.53 to 3.17 Å [more O from 3.49 Å]", "Ba3 and Ba17": "10 O at 2.70 to 3.41 Å [1 more O at 3.55 to 3.61 Å]", "Ba4": "9 O at 2.65 to 3.31 Å", "Ba5": "10 O at 2.65 to 3.22 Å", "Ba7": "8 O at 2.64 to 2.93 Å", "Ba8, Ba13 and Ba18": "9 O at 2.62 to 3.19 Å [more O from 3.49 Å]", "Ba9": "7 O (6 at 2.52 to 2.70 and 1 at 3.12 Å)", "Ba10": "9 O (8 at 2.63 to 2.90 and 1 at 3.33 Å) [1 more O at 3.55 Å]", "Ba11 and Ba16": "8 O at 2.50 to 3.22 Å [more O from 3.33 Å]", "Ba12 and Ba15": "9 O at 2.64 to 3.28 Å [1 more O at 3.52 to 3.60 Å]", "W1, W2, W3, W4, W5 and W6": "6 O at 1.85 to 2.02 Å [WO₆ octahedron, angles 84 to 97°]", "O1, O2, O12, O20, O21, O22, O25, O28, O32 and O34": "1 W at 1.91 to 2.00 Å and 5 Ba at 2.53 to 3.31 Å", "O3, O4, O6, O8, O9, O11, O16, O18, O19, O23, O29, O31 and O33": "1 W at 1.90 to 2.00 Å and 4 Ba at 2.54 to 3.05 Å", "O5": "1 W at 1.94 Å and 4 Ba (2 at 2.59 to 2.65 and 2 at 3.05 to 3.10 Å)", "O7": "1 W at 2.02 Å and 5 Ba at 2.52 to 2.88 Å", "O10 and O15": "1 W at 1.90 to 1.97 Å and 3 Ba at 2.56 to 2.83 Å", "O13": "1 W at 1.92 Å and 3 Ba (1 at 2.50, 1 at 2.63 and 1 at 3.22 Å)", "O14": "1 W at 1.91 Å and 4 Ba (3 at 2.65 to 2.87 and 1 at 3.31 Å)", "O17": "1 W at 1.89 Å and 5 Ba (3 at 2.61 to 2.78 and 2 at 3.12 to 3.41 Å)", "O24 and O36": "1 W at 1.93 to 1.95 Å and 5 Ba (4 at 2.53 to 2.93 and 1 at 3.33 to 3.35 Å)", "O26": "1 W at 1.93 Å and 5 Ba at 2.86 to 2.98 Å", "O27, O30 and O35": "1 W at 1.85 to 1.93 Å and 4 Ba at 2.62 to 3.22 Å"}, "shortest_distances_of_other_pairs_Å": {"Ba–W": 3.45, "Ba–Ba": 3.45}, "lowest_mixture_of_other_formulas": [{"formula": "Ba2WO5", "space_group": "Pnma", "share_of_atoms": 0.8, "formation_energy_eV_per_atom": -2.951, "structure_is_from": "the Materials Project"}, {"formula": "BaO", "space_group": "Fm-3m", "share_of_atoms": 0.2, "formation_energy_eV_per_atom": -2.759, "structure_is_from": "the Materials Project"}], "energy_above_that_mixture_meV_per_atom": -29}, "structure": {"cell": {"a": 10.686, "b": 10.559, "c": 10.661, "alpha": 79.94, "beta": 69.73, "gamma": 59.86}, "sites": [["Ba", "1a", 0, 0, 0], ["Ba", "1a", 0.0296, 0.0684, 0.6357], ["Ba", "1a", 0.1029, 0.3801, 0.3822], ["Ba", "1a", 0.0813, 0.7539, 0.5051], ["Ba", "1a", 0.2264, 0.661, 0.128], ["Ba", "1a", 0.2945, 0.2994, -0.0055], ["Ba", "1a", 0.3084, 0.0483, 0.81], ["Ba", "1a", 0.3664, 0.3555, 0.596], ["Ba", "1a", 0.3958, 0.0194, 0.4504], ["Ba", "1a", 0.4894, 0.6767, 0.337], ["Ba", "1a", 0.569, 0.7329, 0.9551], ["Ba", "1a", 0.6076, 0.0177, 0.1069], ["Ba", "1a", 0.6655, 0.3452, 0.8948], ["Ba", "1a", 0.7067, 0.3701, 0.5442], ["Ba", "1a", 0.7159, 0.71, 0.5921], ["Ba", "1a", 0.7731, 0.0389, 0.3665], ["Ba", "1a", 0.871, 0.3724, 0.1366], ["Ba", "1a", 0.9872, 0.6691, 0.8829], ["W", "1a", 0.0089, 0.3805, 0.7384], ["W", "1a", 0.177, 0.0303, 0.2446], ["W", "1a", 0.3447, 0.692, 0.7531], ["W", "1a", 0.5187, 0.3618, 0.2389], ["W", "1a", 0.6753, 0.0374, 0.7421], ["W", "1a", 0.8516, 0.6849, 0.2399], ["O", "1a", 0.033, 0.5156, 0.1476], ["O", "1a", 0.0581, 0.5204, 0.6236], ["O", "1a", 0.065, 0.9298, 0.2498], ["O", "1a", 0.1389, 0.1226, 0.0801], ["O", "1a", 0.1363, 0.8147, 0.7505], ["O", "1a", 0.1478, 0.359, 0.8271], ["O", "1a", 0.1919, 0.2226, 0.6127], ["O", "1a", 0.2158, 0.9288, 0.4145], ["O", "1a", 0.2963, 0.1258, 0.2348], ["O", "1a", 0.2848, 0.565, 0.8766], ["O", "1a", 0.2985, 0.8046, 0.9088], ["O", "1a", 0.3332, 0.518, 0.34], ["O", "1a", 0.3624, 0.8604, 0.1622], ["O", "1a", 0.3938, 0.5908, 0.5966], ["O", "1a", 0.4011, 0.8369, 0.6435], ["O", "1a", 0.4351, 0.3504, 0.1133], ["O", "1a", 0.4799, 0.2185, 0.3518], ["O", "1a", 0.5251, 0.0176, 0.9004], ["O", "1a", 0.5544, 0.5818, 0.7536], ["O", "1a", 0.5665, 0.5065, 0.1211], ["O", "1a", 0.5676, 0.0328, 0.6286], ["O", "1a", 0.6294, 0.3649, 0.3471], ["O", "1a", 0.553, 0.2485, 0.7533], ["O", "1a", 0.6745, 0.8529, 0.3381], ["O", "1a", 0.7185, 0.2029, 0.1367], ["O", "1a", 0.7408, 0.693, 0.1264], ["O", "1a", 0.7979, 0.8282, 0.7284], ["O", "1a", 0.7842, 0.5577, 0.3631], ["O", "1a", 0.7775, 0.0487, 0.8555], ["O", "1a", 0.8417, 0.5115, 0.8651], ["O", "1a", 0.8212, 1.0582, 0.5821], ["O", "1a", 0.8975, 0.3856, 0.6283], ["O", "1a", 0.9126, 0.8127, 0.1137], ["O", "1a", 0.9561, 0.6863, 0.3565], ["O", "1a", 1.001, 0.194, 0.3489], ["O", "1a", 0.9832, 0.2189, 0.8408]], "relaxed_in": "r²SCAN", "before_relaxation": {"source": "a guess, made by putting other elements into another crystal's structure, and relaxing or resizing it with learned potentials", "space_group": "P1", "cell": {"a": 10.588, "b": 10.622, "c": 10.63, "alpha": 80.66, "beta": 71.17, "gamma": 60.46}, "sites": [["Ba", "1a", 0, 0, 0], ["Ba", "1a", 0.0127, 0.0764, 0.6243], ["Ba", "1a", 0.1017, 0.3878, 0.3929], ["Ba", "1a", 0.121, 0.7298, 0.5004], ["Ba", "1a", 0.2269, 0.6503, 0.1232], ["Ba", "1a", 0.2689, 0.3036, 0.0196], ["Ba", "1a", 0.3112, 0.0431, 0.8131], ["Ba", "1a", 0.3782, 0.3455, 0.6059], ["Ba", "1a", 0.4014, 0.0193, 0.4557], ["Ba", "1a", 0.4945, 0.6813, 0.3262], ["Ba", "1a", 0.5692, 0.718, 0.9584], ["Ba", "1a", 0.6031, 0.0142, 0.1077], ["Ba", "1a", 0.6671, 0.3367, 0.8943], ["Ba", "1a", 0.6924, 0.412, 0.5426], ["Ba", "1a", 0.7279, 0.7215, 0.5926], ["Ba", "1a", 0.7881, 0.0498, 0.3749], ["Ba", "1a", 0.8647, 0.3772, 0.1429], ["Ba", "1a", 0.9842, 0.6712, 0.8817], ["W", "1a", 0.0141, 0.3737, 0.7426], ["W", "1a", 0.1772, 0.0301, 0.2491], ["W", "1a", 0.3442, 0.6946, 0.7525], ["W", "1a", 0.5232, 0.3554, 0.2396], ["W", "1a", 0.6821, 0.0233, 0.7476], ["W", "1a", 0.8521, 0.6937, 0.2411], ["O", "1a", 0.0279, 0.5215, 0.1496], ["O", "1a", 0.0509, 0.525, 0.6365], ["O", "1a", 0.0829, 0.917, 0.2435], ["O", "1a", 0.1298, 0.128, 0.0886], ["O", "1a", 0.1404, 0.8166, 0.7443], ["O", "1a", 0.1607, 0.3478, 0.8255], ["O", "1a", 0.1962, 0.2262, 0.6101], ["O", "1a", 0.2254, 0.9261, 0.4142], ["O", "1a", 0.2777, 0.1422, 0.2511], ["O", "1a", 0.2897, 0.5611, 0.868], ["O", "1a", 0.2969, 0.8016, 0.9111], ["O", "1a", 0.3352, 0.5067, 0.3369], ["O", "1a", 0.3742, 0.8818, 0.1592], ["O", "1a", 0.3903, 0.5964, 0.5929], ["O", "1a", 0.4112, 0.8317, 0.6472], ["O", "1a", 0.4422, 0.3432, 0.1096], ["O", "1a", 0.491, 0.2132, 0.3531], ["O", "1a", 0.5026, 0.0738, 0.8957], ["O", "1a", 0.5544, 0.5823, 0.7592], ["O", "1a", 0.5641, 0.5059, 0.1249], ["O", "1a", 0.5667, 0.0307, 0.6335], ["O", "1a", 0.6335, 0.3668, 0.3459], ["O", "1a", 0.6348, 0.2222, 0.6961], ["O", "1a", 0.6849, 0.8613, 0.3376], ["O", "1a", 0.7223, 0.2045, 0.1363], ["O", "1a", 0.734, 0.7009, 0.1315], ["O", "1a", 0.7374, 0.824, 0.7933], ["O", "1a", 0.7823, 0.5684, 0.3614], ["O", "1a", 0.7841, 0.0364, 0.8614], ["O", "1a", 0.8512, 0.4932, 0.8762], ["O", "1a", 0.8609, 0.9529, 0.5964], ["O", "1a", 0.9024, 0.3849, 0.6277], ["O", "1a", 0.919, 0.8096, 0.1091], ["O", "1a", 0.9663, 0.6823, 0.3552], ["O", "1a", 0.9909, 0.1761, 0.361], ["O", "1a", 0.9925, 0.2081, 0.8314]]}}, "notes_on_the_results": {"notes": ["DFT reaches this structure both by itself and after a learned potential has taken the relaxation's first steps. No distortion of lower symmetry was looked for, except any that an order of spins or orbitals brings, so the crystal may be unstable against one.", "The crystal's relaxation moved far from the starting structure.", "Through its 7 to 10 O, each Ba shares faces with 4 to 8 Ba and 0 to 2 W, edges with 0 to 5 Ba and 1 to 3 W, and corners with 2 to 8 Ba and 0 to 5 W. Through its 6 O, each W shares faces with 0 to 7 Ba, edges with 1 to 11 Ba, and corners with 3 to 6 Ba.", "Another structure of this formula, one built by analogy with a form of Sr₃WO₆, in space group P1 too, lies 2 meV per atom above the crystal, which counts as a tie, and has nearly the same volume.", "No moments survive from a start with parallel spins.", "The band gap is indirect, from the zone-boundary point k = (0, 0.5, 0.5) to the zone-boundary point k = (0, 0.5, 0). The least direct gap lies at the zone-boundary point k = (0, 0.5, 0). Here k is in the reciprocal axes of the conventional cell."]}, "run_times": {"relaxation_and_ground_state": ["The learned potential PET-MAD, first guess at the structure, which DFT may not use (60 atoms): 28 s on 4 vCPUs (AMD EPYC).", "r²SCAN single point, 4 runs (60 atoms): from 17 s (8 k-points) to 67 s (48 k-points) on 16 vCPUs (AMD EPYC), summing to 3.3 min.", "r²SCAN relaxation, 2 runs (60 atoms): 42 s (8 k-points, 9 steps) and 92 s (18 k-points, 10 steps) on 16 vCPUs (AMD EPYC).", "r²SCAN single point with band energies, 2 runs (60 atoms, 18 k-points): 75 s (bands at 37 k-points) and 88 s (bands at 41 k-points) on 16 vCPUs (AMD EPYC).", "r²SCAN+SOC single point with band energies (60 atoms, 8 k-points, bands at 10 k-points): 2.1 min on 16 vCPUs (AMD EPYC).", "Together these used 2.8 vCPU-hours."]}}